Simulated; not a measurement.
{"material": "Hf0.5Zr0.5O2 with Sc on 6.25% of the cation sites and compensating vacancies on 1.56% of the O sites, as a (001) film at 0% biaxial strain", "series": ["Hf0.5Zr0.5O2 with 2 X on cation sites and 1 anion vacancy, in a cell of 32 formula units, as a (001) film at 0% strain: the element X changes", "Fluorite oxides with 2 Sc on cation sites and 1 anion vacancy, in a cell of 32 formula units, as a (001) film at 0% strain: the host changes", "Hf0.5Zr0.5O2 with 2n Sc on cation sites and n anion vacancies, in a cell of 32 formula units, as a (001) film at 0% strain: the number n changes", "Hf0.5Zr0.5O2 with 2 Sc on cation sites and 1 anion vacancy, in a cell of 32 formula units, as a (001) film: the strain changes"], "method": "Plane-wave PAW DFT in our DFT code, with static nuclei, in a neutral periodic cell of 32 formula units, Hf15Zr15Sc2O63. Structures were searched with the learned potential PET-MAD, which also proposed the steps, and relaxed on r²SCAN+rVV10's forces at the k-point (¼, ¼, ¼). Values in r²SCAN, PBEsol and LDA are each relaxed again in that functional, on its own lattice, and HSE06's are single points on the r²SCAN+rVV10 structures. Energies, gaps and charges are taken on four k-points that include Γ, after a search for lower electronic states, which also tries spin in the main method, and in the others if the gap is narrow. A gap is between the last filled and the first empty level there, a defect's included. The smooth cutoff is centred at 570 eV, or 510 eV in HSE06. The film is a bulk cell with no surfaces, whose plane is held at this strain from the same composition's stress-free polar phase (positive is tensile). It can stretch and shear out of that plane. The polar phase's long axis is a, its polar and spacer layers alternate along b, and its polar axis is c. Space groups are those of the pure oxides. Each phase was tested for a plateau by relaxing its atoms further, towards 0.001 eV/Å, and then its cell if they moved, and any fall of over 0.5 meV per formula unit was kept. The cations are in one fixed quasi-random arrangement. VASP 6.6.1 repeated the r²SCAN+rVV10 points at (¼, ¼, ¼) and 600 eV. Coordinations are Hoppe's effective ones, with their weighted bond lengths. PET-MAD tried each compensating vacancy or guest anion on each site in turn, separately in each stress-free phase. The search for the tetragonal phase leans against forms in which Hf and Zr lose their eighth bond, and of two searches for a sevenfold phase, one that keeps it whole is preferred to one that half collapses. Each rival phase is clamped to the same plane, in the lowest of the orientations that fit it best. The polar phase has the film's named orientation, and is listed again in its own lowest one, which is the fair match for its rivals. Lattices are in the first one's axes. The orientations that are tried follow the pure phase's shape and symmetry, so with dopants or vacancies an untried one can lie lower. The other methods keep the main one's orientations, which needn't be their lowest, as the functionals differ in how far they favour a denser one. A phase that wasn't found may last in an orientation that fits less well. Two cells' levels are lined up by the mean electrostatic potential at their O atoms. There is no vibrational, surface or interface energy.", "known_errors": ["The checks against measurements give mean differences, for r²SCAN+rVV10 unless another method is named. Our marks were set beforehand. A value's is in brackets, and changes between compositions or stresses have to be within 50% of their size, with 80% going the right way.", "The polar phase's lattice constants, against measured ones of HfO2 with Ce, Y or Zr and of ZrO2: 0.6% off on 16 values (mark 1%). This met our marks.", "The HSE06 gap, against a film of Hf0.5Zr0.5O2: 6% too high on 1 value (mark 10%). This met our marks.", "The tetragonal phase's energy over the monoclinic's at 0 K, against the heats of that change in hot HfO2 and ZrO2: 28% too high on 2 values (mark 30%); the change is 98% off. This missed our marks.", "Whether the dopants with which one lab found a high remanent polarisation (Y, La, Sr, Ba, Nd, Sm and Er) favour polar over monoclinic HfO2, at 6.25%, more than those with a low one (Al, Ga, In, Mg, Co and Ni): 42 of 42 pairs go the right way. This met our marks. The order within either group wasn't tested.", "Which way HfO2's phases move with more Y, Sr, Ba, Mg or Ce, against experiment: 5 of 6 go the right way. This met our marks. The wrong one is Mg's.", "Other dopants weren't checked, nor the effects of vacancies or strain.", "VASP's r²SCAN+rVV10 differs by 6% on 23 energies (of 36 meV per formula unit on average).", "In undoped crystals, on 33 energies (of 47 meV per formula unit on average), the differences from the RPA are 6% for r²SCAN+rVV10, 33% for r²SCAN, 13% for PBEsol, 35% for LDA and 50% for HSE06.", "A doped cell's stress-free phases are searched twice, the second time harder. So a lower form may remain.", "Another quasi-random arrangement of the dopants changed 84 energies between phases by 24% on average, and 28 meV per formula unit at most."], "energy_over_the_polar_phase_meV_per_formula_unit": {"monoclinic (P2₁/c)": {"r²SCAN+rVV10": -32.9, "r²SCAN": -46.5, "PBEsol": -48.5, "LDA": -37.7, "HSE06": -54.6, "r²SCAN+rVV10 in VASP": -33.8, "methods_agree_on_the_sign": "yes"}, "antipolar orthorhombic (Pbca)": {"r²SCAN+rVV10": -12.2, "r²SCAN": -8.4, "PBEsol": -9.8, "LDA": -11.9, "HSE06": -5.4, "r²SCAN+rVV10 in VASP": -12.9, "methods_agree_on_the_sign": "yes"}, "tetragonal (P4₂/nmc)": {"r²SCAN+rVV10": 40.4, "r²SCAN": 43.3, "PBEsol": 39.7, "LDA": 30.3, "HSE06": 42.6, "r²SCAN+rVV10 in VASP": 41.5, "methods_agree_on_the_sign": "yes"}, "best-oriented polar": {"r²SCAN+rVV10": 0.0, "r²SCAN": 0.0, "PBEsol": 0.0, "LDA": 0.0, "HSE06": 0.0, "r²SCAN+rVV10 in VASP": 0.0, "methods_agree_on_the_sign": "too close to tell"}}, "lowest_of_these": {"r²SCAN+rVV10": "monoclinic", "r²SCAN": "monoclinic", "PBEsol": "monoclinic", "LDA": "monoclinic", "HSE06": "monoclinic", "r²SCAN+rVV10 in VASP": "monoclinic"}, "changes": {"from": "Hf0.5Zr0.5O2 with Sc on 6.25% of the cation sites and compensating vacancies on 1.56% of the O sites, stress-free", "the monoclinic (P2₁/c) phase's energy over that of the polar phase in the film's named orientation, in meV per formula unit": {"r²SCAN+rVV10": 6.2, "r²SCAN": 8.7, "PBEsol": 6.8, "LDA": 5.6, "HSE06": 11.3, "methods_agree_on_the_sign": "yes"}, "the antipolar orthorhombic (Pbca) phase's energy over that of the polar phase in the film's named orientation, in meV per formula unit": {"r²SCAN+rVV10": 1.4, "r²SCAN": 1.9, "PBEsol": 1.3, "LDA": 0.9, "HSE06": 2.3, "methods_agree_on_the_sign": "too close to tell"}, "the tetragonal (P4₂/nmc) phase's energy over that of the polar phase in the film's named orientation, in meV per formula unit": {"r²SCAN+rVV10": 7.0, "r²SCAN": 5.4, "PBEsol": 7.6, "LDA": 12.8, "HSE06": 5.8, "methods_agree_on_the_sign": "yes"}, "the polar phase's gap, in eV": {"r²SCAN+rVV10": 0.0, "r²SCAN": 0.0, "PBEsol": 0.0, "LDA": 0.0, "HSE06": 0.01, "methods_agree_on_the_sign": "too close to tell"}, "the polar phase's last filled and first empty levels, in eV": {"HSE06": [0.0, 0.0]}}, "phases": {"polar orthorhombic (Pca2₁)": {"search": "PET-MAD relaxed 17 starts, of which 17 kept this phase, and r²SCAN+rVV10 refined 1.", "r²SCAN+rVV10": {"a_b_c_A": [5.241, 5.04, 5.074], "angles_deg": [89.8, 89.8, 90.0], "volume_per_cation_site_A3": 33.51, "by_element": {"Sc": {"coordination": 6.2, "bond_A": 2.137, "bader_charge_e": 2.12}, "Hf": {"coordination": 6.7, "bond_A": 2.129, "bader_charge_e": 2.73}, "Zr": {"coordination": 6.7, "bond_A": 2.142, "bader_charge_e": 2.69}, "O": {"coordination": 3.4, "bond_A": 2.134, "bader_charge_e": -1.36}}, "mean_anion_shifts_from_fluorite_A": {"tetragonal_along_a": 0.341, "polar_along_c": 0.272, "antipolar_along_c": 0.269}, "mean_stress_in_the_plane_GPa": 0.0, "rms_shift_from_the_pure_phase_A": 0.08}, "r²SCAN": {"a_b_c_A": [5.257, 5.051, 5.088], "angles_deg": [89.8, 89.8, 90.0]}, "PBEsol": {"a_b_c_A": [5.233, 5.034, 5.066], "angles_deg": [89.8, 89.8, 90.0]}, "LDA": {"a_b_c_A": [5.187, 4.996, 5.024], "angles_deg": [89.8, 89.8, 90.0]}, "gap_eV": {"r²SCAN+rVV10": 3.88, "r²SCAN": 3.95, "PBEsol": 3.49, "LDA": 3.45, "HSE06": 5.03}, "lowest_sites_found": [{"what": "anion vacancy", "bonded_sites": ["Hf", "Sc", "Zr"], "nearest_dopant_A": 2.0}]}, "monoclinic (P2₁/c)": {"search": "PET-MAD relaxed 20 starts, of which 20 kept this phase, and r²SCAN+rVV10 refined 4.", "r²SCAN+rVV10": {"a_b_c_A": [5.241, 5.04, 5.269], "angles_deg": [98.7, 90.0, 90.0], "volume_per_cation_site_A3": 34.4, "by_element": {"Sc": {"coordination": 6.2, "bond_A": 2.128, "bader_charge_e": 2.11}, "Hf": {"coordination": 6.7, "bond_A": 2.123, "bader_charge_e": 2.72}, "Zr": {"coordination": 6.6, "bond_A": 2.136, "bader_charge_e": 2.68}, "O": {"coordination": 3.4, "bond_A": 2.13, "bader_charge_e": -1.35}}, "mean_stress_in_the_plane_GPa": -0.9}, "r²SCAN": {"a_b_c_A": [5.257, 5.051, 5.298], "angles_deg": [98.8, 90.0, 90.0]}, "PBEsol": {"a_b_c_A": [5.233, 5.034, 5.278], "angles_deg": [99.0, 90.0, 90.0]}, "LDA": {"a_b_c_A": [5.187, 4.996, 5.226], "angles_deg": [99.0, 90.0, 90.0]}, "gap_eV": {"r²SCAN+rVV10": 3.97, "r²SCAN": 4.02, "PBEsol": 3.55, "LDA": 3.51, "HSE06": 5.11}, "last_filled_and_first_empty_levels'_shifts_from_the_polar_phase_eV": {"HSE06": [-0.08, 0.01]}, "lowest_sites_found": [{"what": "anion vacancy", "bonded_sites": ["Hf", "Sc", "Zr"], "nearest_dopant_A": 2.0}]}, "antipolar orthorhombic (Pbca)": {"search": "PET-MAD relaxed 18 starts, of which 18 kept this phase, and r²SCAN+rVV10 refined 2.", "r²SCAN+rVV10": {"a_b_c_A": [5.241, 5.04, 5.022], "angles_deg": [89.9, 90.4, 90.0], "volume_per_cation_site_A3": 33.16, "by_element": {"Sc": {"coordination": 6.3, "bond_A": 2.139, "bader_charge_e": 2.11}, "Hf": {"coordination": 6.8, "bond_A": 2.13, "bader_charge_e": 2.73}, "Zr": {"coordination": 6.7, "bond_A": 2.142, "bader_charge_e": 2.69}, "O": {"coordination": 3.4, "bond_A": 2.134, "bader_charge_e": -1.36}}, "mean_stress_in_the_plane_GPa": -1.1}, "r²SCAN": {"a_b_c_A": [5.257, 5.051, 5.035], "angles_deg": [89.9, 90.4, 90.0]}, "PBEsol": {"a_b_c_A": [5.233, 5.034, 5.017], "angles_deg": [89.9, 90.4, 90.0]}, "LDA": {"a_b_c_A": [5.187, 4.996, 4.978], "angles_deg": [89.9, 90.4, 90.0]}, "gap_eV": {"r²SCAN+rVV10": 3.96, "r²SCAN": 4.05, "PBEsol": 3.58, "LDA": 3.54, "HSE06": 5.12}, "last_filled_and_first_empty_levels'_shifts_from_the_polar_phase_eV": {"HSE06": [-0.11, -0.01]}, "lowest_sites_found": [{"what": "anion vacancy", "bonded_sites": ["Hf", "Sc", "Zr"], "nearest_dopant_A": 2.0}]}, "tetragonal (P4₂/nmc)": {"search": "PET-MAD relaxed 17 starts, of which 17 kept this phase, and r²SCAN+rVV10 refined 1.", "r²SCAN+rVV10": {"a_b_c_A": [5.241, 5.04, 5.061], "angles_deg": [90.4, 90.6, 90.0], "volume_per_cation_site_A3": 33.42, "by_element": {"Sc": {"coordination": 6.1, "bond_A": 2.145, "bader_charge_e": 2.13}, "Hf": {"coordination": 6.4, "bond_A": 2.128, "bader_charge_e": 2.73}, "Zr": {"coordination": 6.5, "bond_A": 2.152, "bader_charge_e": 2.69}, "O": {"coordination": 3.3, "bond_A": 2.14, "bader_charge_e": -1.36}}, "mean_stress_in_the_plane_GPa": 1.4, "rms_shift_from_the_pure_phase_A": 0.12, "share_of_Hf_and_Zr_with_eight_bonds_of_those_that_vacancies_allow": 0.99}, "r²SCAN": {"a_b_c_A": [5.257, 5.051, 5.076], "angles_deg": [90.5, 90.7, 90.0]}, "PBEsol": {"a_b_c_A": [5.233, 5.034, 5.053], "angles_deg": [90.5, 90.7, 90.0]}, "LDA": {"a_b_c_A": [5.187, 4.996, 5.006], "angles_deg": [90.5, 90.4, 90.0]}, "gap_eV": {"r²SCAN+rVV10": 4.45, "r²SCAN": 4.49, "PBEsol": 4.01, "LDA": 4.0, "HSE06": 5.59}, "last_filled_and_first_empty_levels'_shifts_from_the_polar_phase_eV": {"HSE06": [-0.12, 0.44]}, "lowest_sites_found": [{"what": "anion vacancy", "bonded_sites": ["Hf", "Hf", "Sc", "Zr"], "nearest_dopant_A": 2.1}]}, "non-polar orthorhombic (Pbcn)": {"search": "PET-MAD relaxed 2 starts, of which 0 kept this phase, and r²SCAN+rVV10 refined 1.", "not_found": "In r²SCAN+rVV10 it relaxed to a structure nearer to the tetragonal phase. It ended 0.10 Å rms from the pure tetragonal phase, with 0 atoms over 0.7 Å from its sites, and 3% of the way to the polar phase. That end lies at +42.1 meV per formula unit from the polar phase."}, "best-oriented polar": {"search": "PET-MAD relaxed 18 starts, of which 18 kept this phase, and r²SCAN+rVV10 refined 2.", "r²SCAN+rVV10": {"a_b_c_A": [5.241, 5.04, 5.074], "angles_deg": [89.8, 89.8, 90.0], "volume_per_cation_site_A3": 33.51, "by_element": {"Sc": {"coordination": 6.2, "bond_A": 2.137, "bader_charge_e": 2.12}, "Hf": {"coordination": 6.7, "bond_A": 2.129, "bader_charge_e": 2.73}, "Zr": {"coordination": 6.7, "bond_A": 2.142, "bader_charge_e": 2.69}, "O": {"coordination": 3.4, "bond_A": 2.134, "bader_charge_e": -1.36}}, "mean_stress_in_the_plane_GPa": 0.0}, "r²SCAN": {"a_b_c_A": [5.257, 5.051, 5.088], "angles_deg": [89.8, 89.8, 90.0]}, "PBEsol": {"a_b_c_A": [5.233, 5.034, 5.066], "angles_deg": [89.8, 89.8, 90.0]}, "LDA": {"a_b_c_A": [5.187, 4.996, 5.024], "angles_deg": [89.8, 89.8, 90.0]}, "gap_eV": {"r²SCAN+rVV10": 3.88, "r²SCAN": 3.95, "PBEsol": 3.49, "LDA": 3.45, "HSE06": 5.03}, "last_filled_and_first_empty_levels'_shifts_from_the_polar_phase_eV": {"HSE06": [0.0, 0.0]}}}, "r²SCAN+rVV10_structure_of_the_polar_phase": {"cell_A": [[10.482, 0.0, 0.0], [0.0, 10.08, 0.0], [0.029, 0.04, 10.148]], "fractional_positions": {"Sc": "0.0154 0.0052 0.0024; 0.2240 0.5293 0.2614", "Hf": "0.0167 0.0102 0.4972; 0.9825 0.2392 0.7492; 0.0163 0.5083 0.5021; 0.9829 0.7438 0.2488; 0.2653 0.2433 0.4994; 0.2660 0.7430 0.5013; 0.5012 0.2354 0.2601; 0.4854 0.2409 0.7506; 0.5129 0.5086 0.9984; 0.5137 0.5101 0.4976; 0.4817 0.7391 0.2484; 0.7343 0.0096 0.7523; 0.7682 0.2399 0.9989; 0.7692 0.2415 0.5011; 0.7671 0.7407 0.9981", "Zr": "0.9867 0.2427 0.2458; 0.0175 0.5080 0.0019; 0.9831 0.7433 0.7527; 0.2333 0.0108 0.2498; 0.2311 0.0057 0.7464; 0.2571 0.2330 0.9828; 0.2343 0.5079 0.7476; 0.2633 0.7416 0.9988; 0.5153 0.0079 0.0040; 0.5157 0.0051 0.5027; 0.4853 0.7405 0.7503; 0.7407 0.0061 0.2498; 0.7330 0.5100 0.2492; 0.7339 0.5073 0.7501; 0.7667 0.7418 0.5008", "O": "0.1377 0.1465 0.1229; 0.1190 0.1485 0.3740; 0.1316 0.1458 0.6219; 0.1163 0.1441 0.8694; 0.0867 0.4042 0.1760; 0.1816 0.4123 0.4343; 0.0646 0.4096 0.6808; 0.1845 0.4091 0.9285; 0.1270 0.6534 0.1266; 0.1143 0.6504 0.3780; 0.1343 0.6447 0.6252; 0.1160 0.6411 0.8754; 0.0662 0.9138 0.1885; 0.1861 0.9142 0.4330; 0.0648 0.9098 0.6752; 0.1823 0.9076 0.9255; 0.3832 0.1399 0.1274; 0.3707 0.1081 0.3748; 0.3843 0.1085 0.6246; 0.3667 0.1008 0.8735; 0.4254 0.3471 0.4150; 0.3166 0.3381 0.6785; 0.4278 0.3417 0.9289; 0.3791 0.6013 0.1261; 0.3661 0.6120 0.3767; 0.3837 0.6051 0.6240; 0.3665 0.6061 0.8744; 0.3207 0.8468 0.1755; 0.4341 0.8405 0.4290; 0.3175 0.8393 0.6783; 0.4349 0.8397 0.9316; 0.6391 0.1443 0.1288; 0.6227 0.1426 0.3803; 0.6351 0.1458 0.6284; 0.6143 0.1448 0.8786; 0.5552 0.4075 0.1773; 0.6773 0.4048 0.4257; 0.5643 0.4081 0.6757; 0.6799 0.4077 0.9301; 0.6299 0.6446 0.1246; 0.6144 0.6440 0.3744; 0.6324 0.6422 0.6239; 0.6169 0.6441 0.8756; 0.5641 0.9142 0.1856; 0.6851 0.9101 0.4324; 0.5661 0.9110 0.6827; 0.6816 0.9111 0.9331; 0.8849 0.1079 0.1242; 0.8696 0.1073 0.3753; 0.8836 0.1043 0.6238; 0.8630 0.1092 0.8720; 0.8189 0.3442 0.1768; 0.9315 0.3431 0.4283; 0.8165 0.3398 0.6780; 0.9340 0.3400 0.9290; 0.8821 0.6049 0.1257; 0.8658 0.6053 0.3751; 0.8841 0.6061 0.6261; 0.8648 0.6038 0.8760; 0.8145 0.8367 0.1792; 0.9331 0.8423 0.4289; 0.8140 0.8401 0.6826; 0.9306 0.8382 0.9309"}}, "run_times": ["one phase's search with PET-MAD, and its r²SCAN+rVV10 relaxations in our DFT code, 5 runs (95 atoms): 687 to 1,662 s each on 4 vCPUs (AMD EPYC).", "one phase's search with PET-MAD, and its r²SCAN+rVV10 relaxations in our DFT code, 5 runs (95 atoms): 828 to 2,273 s each on 8 vCPUs (AMD EPYC).", "tighter r²SCAN+rVV10 relaxations of the phases in our DFT code, 6 runs (95 atoms): 56 to 127 s each on 8 vCPUs (AMD EPYC, Intel Xeon).", "one phase's r²SCAN+rVV10 relaxations in our DFT code as a clamped film, with starts and steps from PET-MAD, 6 runs (95 atoms): 168 to 453 s each on 8 vCPUs (AMD EPYC).", "r²SCAN+rVV10 single points in our DFT code, with a search for lower electronic states and Bader charges (95 atoms): 1,383 s on 8 vCPUs (AMD EPYC).", "the phases, bands and saddle relaxed again in r²SCAN, in our DFT code, with steps from PET-MAD (95 atoms): 5,197 s on 8 vCPUs (Intel Xeon).", "tighter r²SCAN relaxations of the phases in our DFT code (95 atoms): 1,154 s on 8 vCPUs (Intel Xeon).", "r²SCAN single points in our DFT code, with a search for lower electronic states (95 atoms): 720 s on 8 vCPUs (AMD EPYC).", "the phases, bands and saddle relaxed again in PBEsol, in our DFT code, with steps from PET-MAD (95 atoms): 2,233 s on 8 vCPUs (AMD EPYC).", "tighter PBEsol relaxations of the phases in our DFT code (95 atoms): 1,351 s on 8 vCPUs (Intel Xeon).", "PBEsol single points in our DFT code, with a search for lower electronic states (95 atoms): 173 s on 8 vCPUs (AMD EPYC).", "the phases, bands and saddle relaxed again in LDA, in our DFT code, with steps from PET-MAD (95 atoms): 1,137 s on 8 vCPUs (AMD EPYC).", "tighter LDA relaxations of the phases in our DFT code (95 atoms): 258 s on 8 vCPUs (Intel Xeon).", "LDA single points in our DFT code, with a search for lower electronic states (95 atoms): 134 s on 8 vCPUs (AMD EPYC).", "HSE06 single points in our DFT code, with a search for lower electronic states (95 atoms): 4,578 s on 16 vCPUs (Intel Xeon)."]}